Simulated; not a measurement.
{"formula": "Cd12Ge17B8O58", "space_group": "P-4", "property": "relaxed structure and ground state", "method": {"name": "r²SCAN+rVV10", "program": "dft", "in_general": "The crystal is relaxed with density functional theory in a plane-wave PAW code, using r²SCAN+rVV10, with spin. That is r²SCAN, a meta-GGA functional, with the nonlocal rVV10 term for dispersion forces. DFT starts from a learned potential's guess (PET-MAD or PET-OMat) where that lies near the starting structure, and from the starting structure too where the guess goes far. A few collinear magnetic orders are tried wherever a moment survives, and the relaxation keeps the starting symmetry unless such an order lowers it. All this is at 0 K, for perfectly ordered crystals, without zero-point energy, spin–orbit coupling or a Hubbard U."}, "values": {"volume_Å3_per_atom": 10.98, "density_g_per_cm3": 5.73, "formation_energy_eV_per_atom": -1.941, "cohesive_energy_eV_per_atom": 5.11, "band_gap_eV": 2.67, "least_direct_gap_eV": 2.88, "magnetic_order": "none"}, "structure": {"cell": {"a": 14.915, "c": 4.689}, "sites": [["Cd", "4h", 0.0101, 0.3255, 0.4856], ["Cd", "4h", 0.1069, 0.8532, 0.4888], ["Cd", "4h", 0.2473, 0.6384, 0.4971], ["Ge", "1a", 0, 0, 0], ["Ge", "4h", 0.1041, 0.5139, 1.0012], ["Ge", "4h", 0.1914, 0.2832, 0.0013], ["Ge", "4h", 0.2165, 0.4229, 0.4995], ["Ge", "4h", 0.3553, 0.4628, 0.9934], ["B", "4h", 0.0273, 0.185, 0.9596], ["B", "4h", 0.1188, 0.7079, 0.9724], ["O", "2g", 0, 0.5, 0.1822], ["O", "4h", 0.022, 0.0951, 0.7968], ["O", "4h", 0.0346, 0.1787, 0.2562], ["O", "4h", 0.0507, 0.7667, 0.8475], ["O", "4h", 0.1017, 0.618, 0.8288], ["O", "4h", 0.1067, 0.2281, 0.8123], ["O", "4h", 0.112, 0.4326, 0.7314], ["O", "4h", 0.1224, 0.7065, 0.2728], ["O", "4h", 0.1424, 0.3498, 0.2673], ["O", "4h", 0.1865, 0.5202, 0.2682], ["O", "4h", 0.2055, 0.7382, 0.8322], ["O", "4h", 0.2573, 0.3297, 0.7298], ["O", "4h", 0.2809, 0.5039, 0.7295], ["O", "4h", 0.3132, 0.3938, 0.2643], ["O", "4h", 0.3995, 0.5584, 0.1674]], "relaxed_in": "r²SCAN+rVV10", "starting_structure": "a measured one from the Crystallography Open Database", "before_relaxation": {"space_group": "P-4", "cell": {"a": 14.928, "c": 4.697}, "sites": [["Cd", "4h", 0.0108, 0.3253, 0.4838], ["Cd", "4h", 0.1064, 0.8537, 0.4898], ["Cd", "4h", 0.2461, 0.6383, 0.4972], ["Ge", "1a", 0, 0, 0], ["Ge", "4h", 0.1045, 0.5136, 0.9999], ["Ge", "4h", 0.192, 0.2827, 0.0009], ["Ge", "4h", 0.2168, 0.4223, 0.4981], ["Ge", "4h", 0.3553, 0.4624, 0.9927], ["B", "4h", 0.0276, 0.1849, 0.9626], ["B", "4h", 0.118, 0.7074, 0.9736], ["O", "2g", 0, 0.5, 0.1767], ["O", "4h", 0.0213, 0.0948, 0.7983], ["O", "4h", 0.0342, 0.1784, 0.2575], ["O", "4h", 0.0495, 0.7655, 0.8474], ["O", "4h", 0.1024, 0.6172, 0.8295], ["O", "4h", 0.1074, 0.2267, 0.8151], ["O", "4h", 0.1132, 0.4326, 0.7297], ["O", "4h", 0.1213, 0.706, 0.2741], ["O", "4h", 0.1432, 0.3491, 0.2665], ["O", "4h", 0.1862, 0.5193, 0.2697], ["O", "4h", 0.2052, 0.7373, 0.8346], ["O", "4h", 0.257, 0.3288, 0.7271], ["O", "4h", 0.2814, 0.5031, 0.7265], ["O", "4h", 0.3128, 0.394, 0.2634], ["O", "4h", 0.3988, 0.5584, 0.1622]]}}, "measured": ["The calculation began from the structure of COD 4326212 (Xu et al., Inorganic Chemistry, 2011, doi:10.1021/ic2008254)."], "notes_on_the_results": {"notes": ["Relaxed Cd₁₂Ge₁₇B₈O₅₈: space group P-4, 95 atoms in the primitive cell, 10.98 Å³ per atom, 5.73 g/cm³", "Neighbours: Cd1 has 8 O (7 at 2.25 to 2.56 and 1 at 2.97 Å) [1 more O at 3.42 Å]. Cd2 has 8 O at 2.28 to 2.77 Å. Cd3 has 8 O at 2.25 to 2.99 Å [1 more O at 3.51 Å]. Ge1, Ge2, Ge3 and Ge5 have 4 O at 1.74 to 1.78 Å [GeO₄ tetrahedron, angles 103 to 122°]. Ge4 has 6 O at 1.86 to 1.91 Å [GeO₆ octahedron, angles 84 to 95°]. B1 and B2 have 4 O at 1.40 to 1.54 Å. O1 has 2 Ge at 1.78 Å (123° apart) and 2 Cd at 2.97 Å. O2, O5 and O6 have 1 B at 1.51 to 1.54 Å, 1 Ge at 1.74 to 1.75 Å (B–O–Ge 117 to 125°) and 2 Cd at 2.30 to 2.69 Å. O3 and O8 have 1 B at 1.40 to 1.41 Å and 3 Cd at 2.26 to 2.47 Å. O4 has 2 B at 1.46 and 1.47 Å (135° apart) and 2 Cd at 2.28 and 2.36 Å. O7, O9, O10, O12 and O13 have 2 Ge at 1.75 to 1.91 Å (119 to 123° apart) and 1 Cd at 2.25 to 2.49 Å. O11 has 1 B at 1.52 Å, 1 Ge at 1.75 Å (B–O–Ge 123°) and 2 Cd at 2.25 and 2.77 Å. O14 has 2 Ge at 1.75 and 1.87 Å (125° apart) and 1 Cd at 2.56 Å. O15 has 2 Ge at 1.77 Å (126° apart) and 1 Cd at 2.99 Å. The shortest Cd–B distance is 2.99 Å, Ge–Ge 3.13 Å, Cd–Cd 3.19 Å and Cd–Ge 3.25 Å.", "Formation energy: −1.941 eV per atom, from hcp Cd (space group P6_3/mmc), Ge (space group Fd-3m), α-rhombohedral B (space group R-3m) and O₂ molecules.", "Magnetism: no moments survive from a start with parallel spins.", "Band gap (r²SCAN+rVV10): 2.67 eV, indirect, from R to Γ. The least direct gap is 2.88 eV, at Γ."]}, "run_times": {"this_calculation": ["The learned potential PET-MAD, first guess at the structure, which DFT may not use (95 atoms): 30 s on 4 vCPUs (Intel Xeon).", "r²SCAN+rVV10 single point, 2 runs (95 atoms): 45 s (12 k-points, spin-polarised) and 1.9 min (40 k-points) on 16 vCPUs.", "r²SCAN+rVV10 relaxation (95 atoms, 12 k-points, 6 steps): 2.2 min on 16 vCPUs (Intel Xeon).", "r²SCAN+rVV10 single point with band energies, 3 runs (95 atoms, 12 k-points): from 49 s (bands at 9 k-points) to 3.3 min (bands at 24 k-points) on 16 vCPUs, summing to 6.8 min.", "Together these used 3.1 vCPU-hours."]}}